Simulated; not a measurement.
{"formula": "Ba2AsN2", "space_group": "C2/m", "property": "Bader charges", "method": {"name": "r²SCAN+rVV10, with Bader's analysis of the density", "program": "our DFT code", "known_error": "In our tests on over 100 crystals, our DFT code's and VASP's mean charges of an element differed by 0.01 e in the median, and by about 0.3 e at most, in perchlorates, where our DFT code's match a calculation with all the electrons."}, "notes": ["A Bader charge is not an oxidation state: in a salt it's usually smaller, and in an alloy it also counts how the atoms share the space.", "Our own script averages the atoms' charges, and gives any maximum of the density on a bond between two like atoms of a non-metal or metalloid to those atoms.", "The remaining notes are on the crystal's structure and ground state.", "r²SCAN+rVV10 can choose the wrong magnetic order, or give one to a crystal that really has none."], "caution": "The crystal's structure or ground state is in some doubt; see the notes after the results.", "structure": {"cell": {"a": 7.978, "b": 4.958, "c": 7.324, "beta": 110.43}, "sites": [["Ba", "4i", 0.2639, 0, 0.7508], ["As", "2a", 0, 0, 0], ["N", "4h", 0, 0.3815, 0.5]], "relaxed_in": "r²SCAN+rVV10", "starting_structure": "a calculated one from the Alexandria database"}, "values": {"mean_charges_e": {"Ba": 1.35, "As": -1.78, "N": -0.46}, "mean_basin_volumes_Å3": {"Ba": 28.7, "As": 45.6, "N": 16.4}}, "ground_state": {"method": "r²SCAN+rVV10", "program": "our DFT code", "energy_above_hull_meV_per_atom": 85, "magnetic_order": "antiferromagnetic"}, "notes_on_the_results": {"notes": ["The remaining notes are on the crystal's structure and ground state.", "The crystal's relaxation moved far from the starting structure.", "The crystal's relaxation began in space group C2/c with 10 atoms in the primitive cell, and ended within 0.03 Å of the higher symmetry of space group C2/m.", "In r²SCAN+rVV10, a gap as narrow as this crystal's is often half the real one, or less."]}, "run_times": {"this_property": ["Our DFT code, r²SCAN+rVV10 single point with Bader charges (10 atoms, 160 k-points, spin-polarised): 44 s on 16 vCPUs (AMD EPYC)."]}}